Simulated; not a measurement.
{"step": "ZrBr3* → ZrBr2* + Br*", "face": "D0₂₃-ZrAl₃(110)", "about": "Part of a network of reactions for the thermal atomic layer deposition of ZrAl3 on itself. The slab was cut from the crystal at rev-vdW-DF2's lattice (a = 4.007, c = 17.296 Å), and is 8.6 Å thick, with its lowest 57% of atoms held and Al outermost. In rev-vdW-DF2 it had the lowest surface energy of 26 endings of 5 low-index faces that aren't polar, each in its smallest cell, at chemical potentials midway between those of the film's equilibria with its two neighbouring solids. In rev-vdW-DF2's tests of this slab with Cl, CO and an adatom, a finer k-mesh than the energies' moved an energy of adsorption by up to 0.03 eV (1.9%), a wider cell (where the site was the same) by 0.01 eV (0.7%), and more held layers by 0.05 eV (3.6%), where the percentages are of those energies' mean size. The film is taken to be this form of the crystal, though it may grow in another, or be amorphous.", "method": "Plane-wave PAW DFT in our DFT code. rev-vdW-DF2 made the structures and vibrations, from starts that learned potentials proposed, and r²SCAN+rVV10, optB88-vdW and RPBE are single points on those structures. optB88-vdW is close kin to rev-vdW-DF2, so their agreement shows little, and RPBE has no dispersion, so it binds large fragments too weakly. A star marks what is adsorbed. Each fragment is alone in its cell on a clean face, where a film that grows is crowded and rough. Energies are electronic, with no zero-point energy unless they say so. The slab is Al66Zr18, with its lowest 48 atoms held, in a cell of 1.47 nm² by 25 Å, with a dipole correction. Its k-mesh is 2×2 shifted for structures and 3×3 shifted for energies, which are extrapolated from a Gaussian smearing of 0.2 eV. Each energy had a search for lower electronic states. rev-vdW-DF2's also tested for a magnet, and the other methods have spin only where it found one. Wavenumbers are with the slab held still, so by the reduced mass the stretch of a bond to one of its atoms is too low, by up to about half where that atom is much the lighter. Reactants and products are each at their lowest found, and apart, from runs that aren't among those timed here. Atoms count as bonded within 1.22 times the sum of their covalent radii plus 0.1 Å, and hollows of different stacking aren't told apart.", "search": "The learned potential PET-MAD began 18 scans and 40 guesses with the bonds half made, and refined the lowest, which it also tried at 24 other places. Another learned potential climbed from 32 copies of the lowest tops. DFT tried 3 of the lowest paths, and a lower one may exist. Moves between sites and conformers are taken to be faster than the step. One calculator jumped between all these structures, which is the likely cause of any warning on its trajectory's energy.", "known_errors": ["Against 15 barriers of small molecules on Ru, Rh, Ir and NiAl, derived from measurements (three are those of functionals that match molecular beams, one of them RPBE), the mean absolute error was 0.41 eV (46% of the mean size) in rev-vdW-DF2, 0.50 (55%) in r²SCAN+rVV10, 0.35 (39%) in optB88-vdW and 0.16 (18%) in RPBE. On average rev-vdW-DF2 put the 7 from the gas 0.56 eV (77%) too low, the 5 splittings on the surface 0.29 eV (31%) too low and the 3 recombinations 0.28 eV (22%) too high. In rev-vdW-DF2, 29 differences between them of over 0.2 eV (0.87 on average) were 58% off, and 86% had the right sign. So rev-vdW-DF2 missed our pass mark (0.2 eV and 25%, with differences under 50% off and 85% right in sign). RPBE met it. Trends between faces are barely tested. No measured case had a halogen, a precursor or a large ligand, or was on Mo or a silicide.", "In all 26 whole reactions that were checked against tabulated enthalpies (of metal halides, carbonyls and RuO₄), all four methods put the way from the gaseous precursor to the film too far uphill, by a mean 1.6 to 1.9 eV a molecule (47% to 57% of the mean size). Their spread doesn't show this error, and how it's shared among the steps is unknown.", "A random 162 steps were searched again on PET-MAD alone, about three times as hard and from another seed. In rev-vdW-DF2 its top was over 0.1 eV lower (about 14% of a typical barrier) in 24, and that much higher in 11. Only 10 of the lower ones were converged saddles that lead to the products, and those were at most 0.5 eV lower.", "As a test of the program alone, VASP made r²SCAN+rVV10 single points on the same structures for 1099 steps of smaller fragments without spin. Its barriers differed from our DFT code's by a mean 0.004 eV (0.6% of their mean size), and by at most 0.03."], "outcome": "The top is a saddle that was converged on DFT's forces, with a negative curvature along its mode. DFT relaxations from its two sides gave the structures before and after it. Those could stop at 0.05 eV/Å, so either may be a shelf and no true minimum.", "top_above_the_reactants_eV": {"rev-vdW-DF2": 0.27, "r²SCAN+rVV10": 0.29, "optB88-vdW": 0.27, "RPBE": 0.19, "range": "0.10 eV, 39% of their mean size (0.02 eV without RPBE)"}, "reaction_energy_eV": {"rev-vdW-DF2": -0.26, "r²SCAN+rVV10": -0.3, "optB88-vdW": -0.25, "RPBE": -0.43, "range": "0.18 eV, 58% of their mean size (0.05 eV without RPBE)", "signs": "agree"}, "rates": {"about": "By transition-state theory, at kT/h over the highest in free energy of the top and the two sides, with no tunnelling, diffusion or count of equivalent paths. Where two fragments meet, a constant is per site, and is to be multiplied by both coverages. The adsorbate's atoms vibrate harmonically on a rigid slab, with imaginary modes and those under 50 cm⁻¹ raised to that, which understates the entropy of what is loosely bound.", "°C": [200, 300, 400], "forward": {"rev-vdW-DF2_zero_point_change_to_the_top_eV": -0.01, "rev-vdW-DF2_prefactor_over_the_top_at_300_°C_per_s": "4.5e+12", "log10_rate_constant_per_s": {"rev-vdW-DF2": [9.8, 10.3, 10.7], "r²SCAN+rVV10": [9.7, 10.2, 10.6], "optB88-vdW": [9.9, 10.4, 10.7], "RPBE": [10.7, 11.1, 11.3], "range": [1.0, 0.9, 0.7], "range_without_RPBE": [0.2, 0.2, 0.1]}}, "backward": {"rev-vdW-DF2_zero_point_change_to_the_top_eV": -0.01, "rev-vdW-DF2_prefactor_over_the_top_at_300_°C_per_s": "2.5e+12", "log10_rate_constant_per_s": {"rev-vdW-DF2": [6.8, 7.8, 8.5], "r²SCAN+rVV10": [6.2, 7.3, 8.0], "optB88-vdW": [7.0, 7.9, 8.6], "RPBE": [5.9, 7.1, 7.9], "range": [1.1, 0.8, 0.7], "range_without_RPBE": [0.8, 0.6, 0.6]}}}, "in_rev-vdW-DF2": {"apart": {"ZrBr3*": "Zr to 4 Al and 1 Zr; Br to 1 Al (×3)", "ZrBr2*": "Zr to 5 Al; Br to 1 Al (×2)", "Br*": "Br to 2 Al"}, "along_the_path": {"before": {"eV_against_the_top_on_the_structures_mesh": -0.23, "parting_Zr1–Br3_Å": 2.74, "bonded": "Zr to 5 Al; Br to 1 Al (×3)"}, "top": {"eV_against_the_top_on_the_structures_mesh": 0.0, "parting_Zr1–Br3_Å": 3.41, "bonded": "Zr to 5 Al; Br to 1 Al (×2); Br to 2 Al"}, "after": {"eV_against_the_top_on_the_structures_mesh": -0.04, "parting_Zr1–Br3_Å": 4.05, "bonded": "Zr to 5 Al; Br to 1 Al (×2); Br to 2 Al"}}, "at_the_top": {"bonds_to_the_slab_Å": {"Zr1–Al(s)": [2.77, 2.87, 2.92, 2.95, 3.08], "Br2–Al(s)": [2.7], "Br3–Al(s)": [2.61, 2.78], "Br4–Al(s)": [2.81]}, "own_bonds_Å": {"Zr1–Br2": 2.64, "Zr1–Br4": 2.61}, "bader_charge_e": -0.84, "bader_charges_e": {"Zr1": 1.25, "Br2": -0.68, "Br3": -0.76, "Br4": -0.65}, "work_function_eV": {"clean": 4.21, "with_it": 4.57}, "largest_move_of_a_slab_atom_Å": 0.34, "wavenumbers_cm-1": "46i 34 36 47 52 60 68 103 119 130 212 235", "structure_Å": "Zr1 0.00 0.00 1.31; Br2 2.23 -0.15 2.71; Br3 0.33 3.31 2.06; Br4 -2.31 -0.06 2.51; Al(s) -0.03 -0.09 -1.46; Al(s) 0.49 -2.57 0.13; Al(s) 2.57 -0.58 0.07; Al(s) -0.65 2.45 -0.20; Al(s) -2.63 0.45 -0.23; Al(s) 1.40 4.48 -0.22"}}, "run_times": ["a search for a fragment's poses with the learned potential PET-MAD (88 atoms): 345 s on 16 vCPUs (AMD EPYC).", "a search for a step's saddles with the learned potential PET-MAD (88 atoms): 847 s on 16 vCPUs (AMD EPYC).", "rev-vdW-DF2 search for a saddle and its ends in our DFT code, with the learned potential PET-MAD choosing the steps, 2 runs (88 atoms): 298 to 389 s each on 16 vCPUs (AMD EPYC, Intel Xeon).", "rev-vdW-DF2 relaxation of a slab in our DFT code (84 atoms): 34 s on 16 vCPUs (Intel Xeon).", "rev-vdW-DF2 single point on a slab in our DFT code, with a search for lower electronic states, 3 runs (84 to 88 atoms): 63 to 272 s each on 16 vCPUs (AMD EPYC, Intel Xeon).", "r²SCAN+rVV10 single point on a slab in our DFT code, with a search for lower electronic states, 2 runs (84 to 88 atoms): 99 to 222 s each on 16 vCPUs (AMD EPYC, Intel Xeon).", "optB88-vdW single point on a slab in our DFT code, with a search for lower electronic states, 2 runs (84 to 88 atoms): 35 to 56 s each on 16 vCPUs (AMD EPYC).", "RPBE single point on a slab in our DFT code, with a search for lower electronic states, 2 runs (84 to 88 atoms): 31 to 41 s each on 16 vCPUs (AMD EPYC, Intel Xeon).", "searches for saddles and their ends with a learned potential, and not DFT (88 atoms): 17 s on one shared H100.", "rev-vdW-DF2 force constants of an adsorbate by finite differences in our DFT code (88 atoms): 513 s on 16 vCPUs (Intel Xeon)."]}